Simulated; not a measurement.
{"formula": "RhRuO4", "space_group": "Cmmm", "property": "a calculation that gave no result", "of": {"calculation": "magnetocrystalline anisotropy", "settings": {"functional": "r2SCAN", "self-consistent": false}}, "method": {"name": "magnetocrystalline anisotropy, for the crystal as relaxed in r²SCAN", "program": "dft"}, "notes": ["The remaining notes are on the crystal's structure and ground state.", "Without a U, r²SCAN can turn an insulating oxide or halide with moments into a metal.", "r²SCAN can give a metal moments that are too large, or that the real one lacks, and can choose the wrong order."], "caution": "The crystal's structure or ground state is in some doubt; see the notes after the results.", "structure": {"cell": {"a": 6.304, "b": 6.386, "c": 3.1}, "sites": [["Rh", "2a", 0, 0, 0], ["Ru", "2c", 0.5, 0, 0.5], ["O", "4h", 0.1979, 0, 0.5], ["O", "4i", 0, 0.3099, 0]], "relaxed_in": "r²SCAN", "starting_structure": "a calculated one from the Open Quantum Materials Database"}, "ground_state": {"method": "r²SCAN", "program": "dft", "energy_above_hull_meV_per_atom": 0, "magnetic_order": "antiferromagnetic"}, "notes_on_the_results": {"notes": ["The anisotropy is not settled, since the spins' response to spin–orbit coupling could not be solved.", "The remaining notes are on the crystal's structure and ground state.", "The crystal's relaxation began in space group P2/m with 6 atoms in the primitive cell, and ended within 0.03 Å of the higher symmetry of space group Cmmm.", "The ground state leaves out spin–orbit coupling, which is strong on Ru, and can change or remove the moments, and with them the order and any gap."]}, "run_times": {"this_calculation": ["r²SCAN single point with force-theorem magnetic anisotropy, stopped by an error (12 atoms, 7×7×7 k-mesh, spin-polarised): 37 s on 16 vCPUs (Intel Xeon)."]}}